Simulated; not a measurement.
{"formula": "Lu2O3", "space_group": "Ia-3", "property": "a first look at the mean thermal expansion and, from orthorhombic up, each axis's", "method": {"name": "quasi-harmonic phonons in a learned potential, starting from the crystal as relaxed in r²SCAN", "program": "the learned potential PET-MAD", "settings": {"potential": "PET-MAD"}, "run_in": "PET-MAD", "by_quantity": ["bulk modulus: PET-MAD, Reuss's bound at 300 K, on a structure that the potential relaxed and DFT didn't", "Grüneisen parameter, linear thermal expansion: PET-MAD, quasi-harmonic to first order, on a structure that the potential relaxed and DFT didn't, at 300 K", "heat capacity: PET-MAD, quasi-harmonic to first order, at constant pressure, on a structure that the potential relaxed and DFT didn't, at 300 K", "mean linear thermal expansion: PET-MAD, quasi-harmonic to first order, on a structure that the potential relaxed and DFT didn't"], "in_general": "The potential, not DFT, relaxes the crystal, whose phonons are calculated with it pulled and pushed. Grüneisen's relation gives the expansion, at the volume of 0 K. A potential's phonons can change erratically with strain. Which axis expands most is often wrong. The potential gives the forces and stresses. Our own scripts relax the crystal and take its compliance and force constants by finite differences, phonopy interpolates those, and the scripts sum over the modes.", "caveats": ["This first-order formula was chosen here over the full quasi-harmonic one because it matched measured expansions better, and this crystal may have been among those compared."]}, "structure": {"cell": {"a": 10.358}, "sites": [["Lu", "8a", 0, 0, 0], ["Lu", "24d", 0.2831, 0, 0.25], ["O", "48e", 0.0975, 0.1417, 0.6299]], "relaxed_in": "r²SCAN", "starting_structure": "a published one from the Crystallography Open Database, whose coordinates are uncertain"}, "values": {"mean_linear_thermal_expansion_at_300_K_by_a_learned_potential_in_10⁻⁶/K": 7.1, "mean_linear_thermal_expansion_from_300_to_1000_K_by_a_learned_potential_in_10⁻⁶/K": 8.3, "mean_Grüneisen_parameter_at_300_K_by_a_learned_potential": 1.22, "thermal_pressure_coefficient_at_300_K_by_a_learned_potential_in_MPa/K": 2.99, "Reuss_bulk_modulus_at_300_K_by_a_learned_potential_in_GPa": "139.2 (and 144.1 at 0 K without vibrations)", "heat_capacity_at_constant_pressure_at_300_K_by_a_learned_potential_in_J/(K·mol_of_atoms)": 20.7, "thermal_expansion_along_a_at_300_K_by_a_learned_potential_in_10⁻⁶/K": 7.1, "thermal_expansion_along_b_at_300_K_by_a_learned_potential_in_10⁻⁶/K": 7.1, "thermal_expansion_along_c_at_300_K_by_a_learned_potential_in_10⁻⁶/K": 7.1}, "notes_on_the_results": {"notes": ["Thermal expansion, quasi-harmonic to first order, in the learned potential PET-MAD, which learned r²SCAN. The potential itself relaxed the crystal, to 13.80 Å³ per atom, and every value here is for that structure, which DFT didn't relax. The phonons are on a dense mesh, with the crystal pulled and pushed a little. It leaves out electrons, spins, defects, melting and other changes of phase, and any anharmonicity beyond the modes' shift with strain.", "At 300 K the mean linear coefficient is 7.1 × 10⁻⁶/K. The mean coefficient is 2.7 at 100 K, 5.6 at 200 K, 7.8 at 400 K, 8.1 at 500 K, 8.5 at 700 K, 8.7 at 1000 K and 8.7 at 1300 K, and averages 8.3 from 300 to 1000 K. The modes and the stiffness are kept as at 0 K, so a real crystal's coefficient usually rises further when hot.", "At 300 K the coefficient is the mean Grüneisen parameter, 1.22, times the heat capacity, 2.45 J/(K cm³), over three times the bulk modulus, 141.0 GPa by Reuss's bound, all at the volume that zero-point motion gives at 0 K. The first two multiply to the thermal pressure coefficient, by which the pressure rises at fixed volume: 2.99 MPa/K.", "The lowest third of the modes, at 113 cm⁻¹ on average and with 96% of their kinetic energy on Lu, have a Grüneisen parameter of 0.83, and add 1.9 × 10⁻⁶/K to the mean coefficient. For the middle third (299 cm⁻¹ on average, 77% on O, which may mix unlike modes) those are 1.55 and 3.1, and for the highest (482 cm⁻¹, 98% on O) 1.37 and 2.1.", "Zero-point motion changes the static crystal's volume by +0.62%, and warming to 300 K by a further +0.35%. That takes the bulk modulus from the static crystal's 144.1 GPa to 139.2. The heat capacity at 300 K is 20.5 J/(K·mol of atoms) at constant volume, and 20.7 at constant pressure."]}, "run_times": {"this_calculation": ["The learned potential PET-MAD, relaxation (40 atoms): 12 s on 4 vCPUs (Intel Xeon).", "The learned potential PET-MAD, relaxation, and quasi-harmonic phonons in supercells (40-atom unit cell): 1.8 min on 16 vCPUs (Intel Xeon).", "Together these used 30 vCPU-minutes."]}}